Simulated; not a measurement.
{"formula": "Ca5(O2)(PO4)3", "space_group": "P6_3/m", "property": "electric field gradients and quadrupole couplings", "method": {"name": "r²SCAN", "program": "dft", "known_error": "In our tests on 74 crystals, none a known magnet or with a U, 83 quadrupole couplings lay typically 10% from the measured ones, but small ones can be far off, and in four salts with nearly degenerate d orbitals Fe's Mössbauer splittings were mostly 1.6 to 3 times too large."}, "notes": ["The gradients are for atoms at rest. Vzz is the tensor's principal value of largest size. A coupling is the size of eQVzz/h, for the isotope's tabulated quadrupole moment Q (Stone, IAEA, INDC(NDS)-0833, 2021). A site's number counts its element's sites in the structure's order.", "The gradients are those of the magnetic state, whose order, uneven filling of the orbitals or slight distortion can give a site a gradient or an asymmetry that the structure's symmetry forbids. Where it makes a site's atoms differ, the largest is given. An NQR line leaves out the hyperfine field of that order, which would split it.", "The remaining notes are on the crystal's structure and ground state.", "r²SCAN can give a metal moments that are too large, or that the real one lacks, and can choose the wrong order."], "caution": "Some of these results are doubtful; see the notes after them.", "values": {"sites": {"Ca1": {"Vzz_1e21_V_per_m2": -2.3, "asymmetry": 0.0, "isotope": "43Ca", "quadrupole_coupling_size_MHz": 2.27, "highest_NQR_line_MHz": 0.486}, "Ca2": {"Vzz_1e21_V_per_m2": -2.58, "asymmetry": 0.49, "isotope": "43Ca", "quadrupole_coupling_size_MHz": 2.55, "highest_NQR_line_MHz": 0.532}, "P": {"Vzz_1e21_V_per_m2": 0.49, "asymmetry": 0.35}, "O1": {"Vzz_1e21_V_per_m2": 21.3, "asymmetry": 0.0, "Vzz_axis": "along c (towards a neighbouring O)", "isotope": "17O", "quadrupole_coupling_size_MHz": 13.2, "highest_NQR_line_MHz": 3.96}, "O2": {"Vzz_1e21_V_per_m2": 7.99, "asymmetry": 0.15, "Vzz_axis": "at right angles to c (towards a neighbouring P)", "isotope": "17O", "quadrupole_coupling_size_MHz": 4.94, "highest_NQR_line_MHz": 1.48}, "O3": {"Vzz_1e21_V_per_m2": 7.58, "asymmetry": 0.09, "Vzz_axis": "at right angles to c (towards a neighbouring P)", "isotope": "17O", "quadrupole_coupling_size_MHz": 4.69, "highest_NQR_line_MHz": 1.41}, "O4": {"Vzz_1e21_V_per_m2": 7.72, "asymmetry": 0.15, "Vzz_axis": "towards a neighbouring P", "isotope": "17O", "quadrupole_coupling_size_MHz": 4.78, "highest_NQR_line_MHz": 1.43}}}, "structure": {"cell": {"a": 9.424, "c": 6.892}, "sites": [["Ca", "4f", "1/3", "2/3", 0.0014], ["Ca", "6h", 0.0026, 0.2501, 0.25], ["P", "6h", 0.4018, 0.3706, 0.25], ["O", "4e", 0, 0, 0.095], ["O", "6h", 0.1554, 0.6691, 0.25], ["O", "6h", 0.5321, 0.1236, 0.25], ["O", "12i", 0.0871, 0.3465, 0.5695]], "relaxed_in": "r²SCAN", "starting_structure": "a guess, made by putting other elements into another crystal's structure, and relaxing or resizing it with learned potentials"}, "ground_state": {"method": "r²SCAN", "program": "dft", "energy_above_hull_meV_per_atom": 4, "magnetic_order": "ferromagnetic", "kind_of_order_is_decided_in_this_method": false}, "notes_on_the_results": {"notes": ["By Löwdin's projections, O1's p orbital along the axis of Vzz holds 1.11 electrons, and the two across it 1.67 each on average; O2's p orbital along the axis of Vzz holds 1.56 electrons, and the two across it 1.77 each on average; O4's p orbital along the axis of Vzz holds 1.57 electrons, and the two across it 1.77 each on average. These counts move charge from anions to cations, so they compare only between sites with like neighbours, and to about 0.03 electron. In our tests such counts followed large changes of a gradient, but not always those of about 10%.", "At Ca1, Ca2 and P, a coarser mesh of k-points may change the gradient by up to a quarter, or by 0.04 × 10²¹ V/m² where it is small.", "The remaining notes are on the crystal's structure and ground state.", "The magnetic order is undecided, since the lowest states are too close to rank with confidence.", "The crystal's O₂ or O₃ groups have unpaired electrons, which r²SCAN spreads into a band. The superoxides of K, Rb and Cs are really insulators (Kováčik et al., 2012, arXiv:1206.1423), and this crystal may well be one too."]}, "run_times": {"this_property": ["r²SCAN single point with electric field gradients, 2 runs (44 atoms, spin-polarised): 48 s (150 k-points) and 83 s (288 k-points) on 16 vCPUs (AMD EPYC).", "r²SCAN single point (44 atoms, 288 k-points, spin-polarised): 76 s on 16 vCPUs (AMD EPYC).", "Together these used 55 vCPU-minutes."]}}